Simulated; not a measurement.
{"site": "a dangling bond on Ga, backed by two As and one O", "place": "0.5 Å into the In₀.₅Ga₀.₅As from interface 2, the lower cation-terminated (001) face of In₀.₅Ga₀.₅As under Al₂O₃", "stack": "Al₂O₃ on cation-terminated In₀.₅Ga₀.₅As(001)", "series": ["a molecule that passivates one dangling bond and frees an H atom (at H122, a dangling bond on Ga, backed by two As and one O) in a stack of Al₂O₃ on cation-terminated In₀.₅Ga₀.₅As(001), by the molecule", "the step X• + NH₃ → X–NH₂ + H (X is the site's own atom), at the dangling bonds in a stack of Al₂O₃ on cation-terminated In₀.₅Ga₀.₅As(001)"], "model": "The clean cell has 262 atoms and is 11.8 × 11.7 Å in the plane. It repeats 19 Å of In₀.₅Ga₀.₅As and 13 Å of amorphous Al₂O₃, with no vacuum. The cell is a periodic stack of 19 Å of In₀.₅Ga₀.₅As(001), at its own r²SCAN lattice in the plane, and 13 Å of amorphous Al₂O₃, of about 3.2 g/cm³. The alloy is ordered, with In and Ga in alternate planes that are normal to the interface. The channel's two faces have 19 In–O, 14 Ga–O and 2 Ga–H bonds. The film has just enough oxygen to close every shell. The learned potentials NEP89 and PET-MAD melted the film and cooled it over about 140 ps, with restraints that kept the faces' chosen bonds, the layers and a small dipole, and kept it from crystallising. It was chosen from several such quenches for a clean gap and a weak field in the channel, in r²SCAN. r²SCAN made and undid 12 defects in it, to let it settle, and relaxed its atoms and its period. A real interface has many local structures, and this is only one model. The disorder of so small a cell leaves a built-in field of about 0.5 V/nm in the film, in HSE06, which shifts its levels with depth.", "method": "Plane-wave PAW DFT in our DFT code, with waves that fade out about a cutoff of 510 eV and end at 561, the one k-point (¼, ¼, ¼) and 0.01 eV of Gaussian smearing. A model of springs sketched routes for this step, with its possible partners and the sides from which they meet. A learned potential followed those, and proposed 2 routes. The meta-GGA r²SCAN took a single point at each one's top, and relaxed the ends of each, with all atoms free in a fixed lattice. It ran a climbing-image nudged elastic band of five inner images on 1 of them. The screened hybrid HSE06 then relaxed that route's ends and band again. The values in the double range-separated hybrid HISS and the long-range corrected hybrid LC-ωPBE are single points on HSE06's structures. The values in r²SCAN+rVV10 and the GGA RPBE are single points on r²SCAN's structures. The periodic images of each stage's fitted dipole are removed by this study's own model of layered dielectrics. Every functional's start, top and end were solved with a search for lower electronic states. This is one step at one site of one model, and another mechanism can be lower. The energies have no vibrations, tunnelling or temperature.", "known_errors": "Against 10 measured activation energies of H₂'s reaction with dangling bonds and of the H's loss, with zero-point terms, HSE06 was 0.35 eV off on average (16% of their size). That missed our marks, but beat predicting no change between like cases. The others' mean misses were: HISS 0.36 eV (17%), r²SCAN 0.39 eV (18%). At the Si and Ge of a channel, its barriers counted from H₂ in the gas were on average 0.33 eV too low (21%), and its energies to free an H atom 0.48 eV too high (18%). Some of the measured barriers count from H₂ dissolved in the oxide, which could move that first error by 0.1 eV (6%) either way. Those are all in Si, SiGe, SiC or SiO₂, and no other material's, passivant's or step's energy was checked. In 162 cases drawn at random, a wider search from another seed found a top over 0.1 eV lower in r²SCAN for 11, by up to 1.05 eV (65% of its barrier). In 124 cases, VASP's r²SCAN barrier on the same structures differed by 0.01 eV on average (0.9%). A site alone was relaxed once from the clean stack's structure, with no search for lower forms. ", "notes": ["In HSE06 and r²SCAN the H that is given off ends bonded to O236, and not as a free atom.", "In HSE06, HISS and LC-ωPBE the top has spin or a change of bonds elsewhere in the stack. Its energy then depends on this thin cell, so no barrier or reaction energy uses it.", "In HSE06, HISS, LC-ωPBE, r²SCAN and r²SCAN+rVV10 the end has spin or a change of bonds elsewhere in the stack. Its energy then depends on this thin cell, so no barrier or reaction energy uses it.", "In r²SCAN, r²SCAN+rVV10 and RPBE the top has an electron in the stack's own bands, or on atoms further from the site. Its energy then may depend on this thin cell, so no barrier or reaction energy uses it.", "In RPBE the end has an electron in the stack's own bands, or on atoms further from the site. Its energy then may depend on this thin cell, so no barrier or reaction energy uses it."], "conventions": "The reaction energy is the end's less the start's. Each is this route's own local minimum, with the reactants or the products side by side, and their lowest form can lie well under it. Atoms keep their numbers in the clean stack, but for added ones and the site's own H, which follow those, and z runs across the layers. Each near atom is given in one periodic image, so a bond may cross the cell's edge. An IAO charge is an atom's charge in our DFT code's intrinsic atomic orbitals.", "bonds_in_HSE06": {"broken": ["O236–Al258", "N263–H266"], "formed": ["O236–H266", "Al258–N263"]}, "paths": {"HSE06": {"distance_along_it_angstrom": [0.0, 0.96, 2.01, 2.82, 3.48, 4.16, 4.74], "uncorrected_energy_eV": [0.0, 0.07, 0.35, 1.2, 0.91, 0.65, 0.6], "lengths_angstrom": {"Ga2–N263": [2.12, 2.12, 2.18, 2.09, 1.99, 1.99, 1.97], "O236–Al258": [1.94, 1.95, 1.99, 2.13, 2.25, 2.36, 2.49], "O236–H266": [2.93, 2.54, 2.0, 1.18, 0.99, 0.97, 0.97], "Al258–N263": [3.03, 2.99, 2.84, 2.6, 2.39, 2.1, 2.06], "N263–H266": [1.02, 1.02, 1.03, 1.43, 1.99, 2.38, 2.74]}}, "r²SCAN": {"distance_along_it_angstrom": [0.0, 0.86, 1.86, 2.71, 3.24, 3.94, 4.54], "uncorrected_energy_eV": [0.0, 0.06, 0.32, 1.18, 0.96, 0.68, 0.62], "lengths_angstrom": {"Ga2–N263": [2.12, 2.13, 2.19, 2.1, 2.01, 2.0, 1.98], "O236–Al258": [1.94, 1.95, 1.99, 2.12, 2.22, 2.32, 2.44], "O236–H266": [2.88, 2.53, 2.03, 1.18, 1.0, 0.97, 0.97], "Al258–N263": [3.02, 2.98, 2.84, 2.58, 2.43, 2.12, 2.07], "N263–H266": [1.02, 1.02, 1.03, 1.45, 1.93, 2.35, 2.71]}}}, "hydrogen's_vibrations_in_r²SCAN": {"moving_atoms_with_all_others_held": ["H266"], "harmonic_modes_per_cm": {"start": [975, 1199, 3342], "top": ["885i", 1345, 1594], "end": [596, 1002, 3543]}, "zero_point_energy_to_add_eV": {"barrier": {"H": -0.16, "D": -0.113}, "reverse_barrier": {"H": -0.137, "D": -0.097}, "reaction_energy": {"H": -0.023, "D": -0.016}}}, "electrons_in_HSE06": {"gap of In₀.₅Ga₀.₅As, eV": 0.52, "start": {"iao_charges": {"N263": -0.68, "H264": 0.31, "H265": 0.32, "H266": 0.32, "Ga2": 0.61}, "hirshfeld_spins": {"In7": 0.32, "As15": 0.11, "As10": 0.09, "O117": 0.08}, "localised orbitals over the valence edge of In₀.₅Ga₀.₅As": [{"eV": 0.64, "spin": "up", "filling": 1.0, "largest_shares": {"In7": 0.27, "As15": 0.11, "As10": 0.09, "O117": 0.08}}]}, "top": {"iao_charges": {"N263": -0.78, "H264": 0.28, "H265": 0.3, "H266": 0.34, "Ga2": 0.63}, "hirshfeld_spins": {"In7": 0.3, "As10": 0.09, "As15": 0.09, "O117": 0.08}}, "end": {"iao_charges": {"N263": -0.79, "H264": 0.27, "H265": 0.29, "H266": 0.39, "Ga2": 0.63}, "hirshfeld_spins": {"In7": 0.3, "As15": 0.1, "As10": 0.09, "O117": 0.08}}}, "ends_in_HSE06": {"start": [{"atom": "N263", "bonds_angstrom": {"H266": 1.017, "H264": 1.017, "H265": 1.028, "Ga2": 2.115}, "bond_angles_degrees": [102.3, 104.0, 106.0, 107.0, 108.1, 128.2]}, {"atom": "H264", "bonds_angstrom": {"N263": 1.017}}, {"atom": "H265", "bonds_angstrom": {"N263": 1.028}}, {"atom": "H266", "bonds_angstrom": {"N263": 1.017}}, {"atom": "Ga2", "bonds_angstrom": {"O118": 1.83, "N263": 2.115, "As9": 2.46, "As10": 2.489}, "bond_angles_degrees": [89.9, 94.3, 100.7, 120.9, 122.0, 125.8]}], "end": [{"atom": "N263", "bonds_angstrom": {"H265": 1.015, "H264": 1.017, "Ga2": 1.974, "Al258": 2.062}, "bond_angles_degrees": [99.9, 105.2, 110.1, 112.3, 112.3, 116.2]}, {"atom": "H264", "bonds_angstrom": {"N263": 1.017}}, {"atom": "H265", "bonds_angstrom": {"N263": 1.015}}, {"atom": "H266", "bonds_angstrom": {"O236": 0.969}}, {"atom": "Ga2", "bonds_angstrom": {"O118": 1.856, "N263": 1.974, "As9": 2.473, "As10": 2.511}, "bond_angles_degrees": [98.4, 100.2, 102.8, 114.1, 115.8, 123.2]}]}, "near_atoms_in_HSE06_angstrom": {"start": {"H266": [0.15, 0.83, 1.14], "O236": [-0.28, -0.94, -1.15], "N263": [0.45, 1.78, 0.93], "H264": [1.26, 1.99, 1.52], "H265": [0.79, 1.76, -0.04], "Al258": [-0.95, 0.83, -1.59], "O262": [0.92, 1.01, -1.76], "Al190": [1.44, -0.75, -1.9], "Al161": [-0.98, -2.36, -0.51], "O121": [-2.21, 1.03, -0.34], "O125": [2.52, -0.8, -0.41], "O119": [-1.85, -2.0, 0.98], "In5": [2.63, -0.52, 1.67], "Ga2": [-1.06, 3.0, 1.77], "O124": [0.16, -3.46, 0.33], "In1": [-3.17, -0.39, 1.21], "O249": [-0.87, 2.7, -2.07], "As12": [0.81, -1.58, 3.19], "Ga4": [-0.69, -3.06, 2.02], "Al142": [0.88, 2.56, -2.57], "As9": [-2.07, 1.17, 3.08], "O228": [2.05, -3.13, -1.81], "Al197": [-3.31, 2.42, -0.25], "O118": [-2.5, 3.56, 0.8], "O153": [2.32, 3.47, -1.81], "As10": [0.69, 4.47, 2.77], "As13": [4.02, 1.37, 2.82], "In21": [2.28, 2.9, 4.23], "In7": [3.05, 5.07, 1.16]}, "top, those over 0.1 Å from the start": {"H266": [0.0, 0.0, 0.0], "O236": [-0.19, -0.79, -0.85], "N263": [0.18, 1.19, 0.77], "H264": [0.35, 0.78, 1.69], "H265": [1.07, 1.58, 0.45], "Al258": [-0.97, 1.06, -1.55], "O262": [0.89, 1.04, -1.87], "Al190": [1.5, -0.65, -1.92], "O121": [-2.34, 1.05, -0.43], "Ga2": [-1.02, 2.69, 1.6], "O249": [-0.84, 2.81, -2.04], "As10": [0.67, 4.25, 2.64]}, "end, those over 0.1 Å from the start": {"H266": [0.37, -0.91, -0.1], "O236": [-0.08, -1.13, -0.93], "N263": [-0.03, 1.75, 0.44], "H264": [0.12, 0.97, 1.06], "H265": [0.89, 2.14, 0.26], "Al258": [-0.92, 1.18, -1.34], "O262": [0.88, 0.94, -1.92], "Al190": [1.52, -0.73, -2.01], "Al161": [-1.03, -2.55, -0.45], "O121": [-2.43, 1.05, -0.38], "Ga2": [-1.11, 2.92, 1.61], "O124": [0.12, -3.6, 0.38], "O249": [-0.81, 2.84, -2.04], "Al197": [-3.48, 2.45, -0.21], "O118": [-2.64, 3.59, 0.82], "As10": [0.63, 4.37, 2.7]}}, "run_times": ["r²SCAN relaxation in our DFT code (262 atoms): 176 s on 16 vCPUs (AMD EPYC).", "r²SCAN single point with a search for lower states in our DFT code, 5 runs (261 to 265 atoms): 114 to 515 s each on 32 vCPUs (AMD EPYC, AMD EPYC 9755, Intel Xeon).", "sketches of the reaction's routes from a model of springs: 6 s on 2 vCPUs (AMD EPYC).", "searches for saddles and their ends with a learned potential, and not DFT (265 atoms): 155 s on one shared H100.", "r²SCAN single point in our DFT code, 2 runs (265 atoms): 215 to 314 s each on 16 vCPUs (Intel Xeon, Intel Xeon 6975P-C).", "r²SCAN relaxation of a reaction's end in our DFT code, 5 runs (261 to 265 atoms): 440 to 1,019 s each on 16 vCPUs (AMD EPYC 9755, Intel Xeon, Intel Xeon 6975P-C).", "r²SCAN elastic band in our DFT code (265 atoms): 2,236 s on 32 vCPUs (Intel Xeon).", "HSE06 single point with a search for lower states in our DFT code (265 atoms): 1,070 s on 60 vCPUs (AMD EPYC).", "HSE06 single point with a search for lower states in our DFT code, 4 runs (262 to 265 atoms): 67 to 94 s each on one H100.", "HSE06 relaxation in our DFT code (262 atoms): 330 s on 32 vCPUs (AMD EPYC).", "HSE06 single point with a search for lower states in our DFT code, 2 runs (261 to 262 atoms): 55 to 70 s each on one H200.", "HSE06 relaxation of a reaction's end in our DFT code, 2 runs (265 atoms): 34 to 36 s each on one H100.", "HSE06 elastic band in our DFT code (265 atoms): 252 s on one H100.", "HSE06 relaxation of a reaction's end in our DFT code (261 atoms): 33 s on one H200.", "HISS single point with a search for lower states in our DFT code, 4 runs (262 to 265 atoms): 74 to 106 s each on one H100.", "HISS single point with a search for lower states in our DFT code (261 atoms): 80 s on one H200.", "RPBE single point with a search for lower states in our DFT code, 5 runs (261 to 265 atoms): 92 to 681 s each on 32 vCPUs (AMD EPYC, AMD EPYC 9755, Intel Xeon).", "r²SCAN+rVV10 single point with a search for lower states in our DFT code, 5 runs (261 to 265 atoms): 99 to 451 s each on 32 vCPUs (AMD EPYC, AMD EPYC 9755, Intel Xeon).", "LC-ωPBE single point with a search for lower states in our DFT code, 3 runs (265 atoms): 186 to 198 s each on one H100.", "LC-ωPBE single point with a search for lower states in our DFT code, 2 runs (261 to 262 atoms): 111 to 173 s each on one H200.", "r²SCAN displacements of hydrogen in our DFT code, 3 runs (265 atoms): 511 to 687 s each on 16 vCPUs (AMD EPYC, Intel Xeon)."]}